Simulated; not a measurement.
{"formula": "Cu3Sn", "space_group": "Fm-3m", "property": "orbital make-up of the electronic states", "method": {"name": "r²SCAN, with Löwdin's projections of the states", "program": "our DFT code", "known_error": "In our tests on 61 crystals, our DFT code and VASP agreed within 0.05 eV on a centre and 1 point on a share nine times in ten, but another choice of orbitals often changes a share by 10 to 60% of itself, and typically moves a centre by 0.1 eV, or by 0.3 for an early metal's d and 0.7 for a metal's p."}, "notes": ["Our DFT code projects the states on free atoms' orbitals, made orthogonal by Löwdin's method, and our own script averages over energy, so counts and shares are approximate.", "A shell's centre is the mean energy of the middle 80% of its filled states, over all its element's atoms, and its marks are the means around their 10% and 90% points. Its count includes its share of the bonds, so a formally empty shell has one too.", "Energies are from the Fermi level, and states are counted down to −12 eV, or −17 for Sn 5s and Sn 5p. A shell may have gaps between its marks, so its centre is a mean and needn't be a level. Weight in a distant band can pull a mark far out, and the centre too.", "Densities of states are of both spins, and are converged to about 5%, except beside narrow peaks and in dips. Those at the Fermi level are averaged over about 0.1 eV, so beside a steep edge they take in its tail.", "The rest of the states lies in shells that aren't named, such as most elements' outer s, or in no orbital, as between the atoms. Most metals' empty p shells aren't projected on, so their neighbours' counts and shares take in part of that weight.", "These states are calculated without spin–orbit coupling, which would split Sn 5p.", "The remaining notes are on the crystal's structure and ground state.", "r²SCAN puts grey tin, the reference for Sn, about 0.1 eV per atom too far below white tin, the metal (against the real difference in Mehl et al., arXiv:2010.07168). So a metal's formation energy can be about 0.1 eV too high for each Sn atom, as our fit to measured intermetallics also finds, with a wide scatter. That changes its energy above the hull only where elemental Sn is a competing phase."], "caution": "The crystal's structure or ground state is in some doubt; see the notes after the results.", "structure": {"cell": {"a": 6.082}, "sites": [["Cu", "4a", 0, 0, 0], ["Cu", "8c", 0.25, 0.25, 0.25], ["Sn", "4b", 0.5, 0.5, 0.5]], "relaxed_in": "r²SCAN", "starting_structure": "a calculated one from the Materials Project"}, "values": {"filled_shells": {"Cu 3d": {"electrons_per_atom": 9.8, "centre_eV": -3.54, "lower_mark_eV": -4.8, "upper_mark_eV": -2.5}, "Sn 5s": {"electrons_per_atom": 1.5, "centre_eV": -8.57, "lower_mark_eV": -10.8, "upper_mark_eV": -2.2}, "Sn 5p": {"electrons_per_atom": 3.5, "centre_eV": -4.23, "lower_mark_eV": -7.1, "upper_mark_eV": -0.8}}, "states_at_the_fermi_level_per_eV_per_atom": 0.2, "mean_states_per_eV_per_atom_in_ranges_from_the_fermi_level": {"−1.5 to 0 eV": 0.29, "−0.3 to 0 eV": 0.22, "0 to 0.3 eV": 0.2, "0 to 1.5 eV": 0.22}, "shares_at_the_fermi_level_percent": {"Sn 5p": 44, "Cu 3d": 25, "Sn 5s": 7, "the rest": 24}, "states_at_the_fermi_level_per_eV_per_atom_of_its_element": {"Cu 3d": 0.068, "Sn 5s": 0.055, "Sn 5p": 0.36}}, "ground_state": {"method": "r²SCAN", "program": "our DFT code", "energy_above_hull_meV_per_atom": 89, "magnetic_order": "none"}, "notes_on_the_results": {"notes": ["Within 1.5 eV of the Fermi level the density of states, per eV and atom and averaged over about 0.1 eV, is highest (0.40) at the lower end of that range. Within 1.5 eV of the Fermi level it is lowest (0.16) at +0.60 eV.", "The remaining notes are on the crystal's structure and ground state.", "Another structure of this formula, one from the Materials Project in space group P6_3/mmc, lies 62 meV per atom below the crystal."]}, "run_times": {"this_property": ["Our DFT code, r²SCAN single point with density of states (4 atoms, 10×10×10 k-mesh, 19×19×19 k-mesh for the density of states): 8 s on 4 vCPUs (AMD EPYC)."]}}